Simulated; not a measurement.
{"formula": "Co4RuAl5", "space_group": "P4/mmm", "property": "electric field gradients and quadrupole couplings", "method": {"name": "r²SCAN", "program": "dft", "known_error": "In our tests on 74 crystals, none a known magnet or with a U, 83 quadrupole couplings lay typically 10% from the measured ones, but small ones can be far off, and in four salts with nearly degenerate d orbitals Fe's Mössbauer splittings were mostly 1.6 to 3 times too large."}, "notes": ["The gradients are for atoms at rest. Vzz is the tensor's principal value of largest size. A coupling is the size of eQVzz/h, for the isotope's tabulated quadrupole moment Q (Stone, IAEA, INDC(NDS)-0833, 2021). A site's number counts its element's sites in the structure's order.", "The gradients are those of the magnetic state, whose order, uneven filling of the orbitals or slight distortion can give a site a gradient or an asymmetry that the structure's symmetry forbids. Where it makes a site's atoms differ, the largest is given. An NQR line leaves out the hyperfine field of that order, which would split it.", "The remaining notes are on the crystal's structure and ground state.", "r²SCAN puts the magnetic metals Cr, Fe and Co too low in energy beside many of their compounds, so one that has been made can seem unstable, most of all where that element is among its competing phases.", "r²SCAN can give a metal moments that are too large, or that the real one lacks, and can choose the wrong order."], "caution": "Some of these results are doubtful; see the notes after them.", "structure": {"cell": {"a": 2.882, "c": 14.232}, "sites": [["Co", "2g", 0, 0, 0.2067], ["Co", "2g", 0, 0, 0.4021], ["Ru", "1a", 0, 0, 0], ["Al", "1d", 0.5, 0.5, 0.5], ["Al", "2h", 0.5, 0.5, 0.1059], ["Al", "2h", 0.5, 0.5, 0.3032]], "relaxed_in": "r²SCAN", "starting_structure": "a calculated one from the Alexandria database"}, "values": {"sites": {"Co1": {"Vzz_1e21_V_per_m2": -1.2, "asymmetry": 0.11, "isotope": "59Co", "quadrupole_coupling_size_MHz": 12.2, "highest_NQR_line_MHz": 2.6}, "Co2": {"Vzz_1e21_V_per_m2": -1.99, "asymmetry": 0.42, "isotope": "59Co", "quadrupole_coupling_size_MHz": 20.2, "highest_NQR_line_MHz": 4.26}, "Ru": {"Vzz_1e21_V_per_m2": 3.08, "asymmetry": 0.74, "isotope": "101Ru", "quadrupole_coupling_size_MHz": 34.2, "highest_NQR_line_MHz": 9.45}, "Al1": {"Vzz_1e21_V_per_m2": -0.12, "asymmetry": 0.54, "Vzz_axis": "at right angles to c", "isotope": "27Al", "quadrupole_coupling_size_MHz": 0.416, "highest_NQR_line_MHz": 0.119}, "Al2": {"Vzz_1e21_V_per_m2": 0.03}, "Al3": {"Vzz_1e21_V_per_m2": -0.13, "asymmetry": 0.84, "Vzz_axis": "at right angles to c", "isotope": "27Al", "quadrupole_coupling_size_MHz": 0.449, "highest_NQR_line_MHz": 0.122}}}, "ground_state": {"method": "r²SCAN", "program": "dft", "energy_above_hull_meV_per_atom": 14, "magnetic_order": "antiferromagnetic"}, "notes_on_the_results": {"notes": ["By Löwdin's projections, Al1's p orbital along the axis of Vzz holds 0.82 electrons, and the two across it 0.80 each on average; Al2's p orbital along the axis of Vzz holds 0.75 electrons, and the two across it 0.76 each on average; Al3's p orbital along the axis of Vzz holds 0.82 electrons, and the two across it 0.80 each on average. These counts move charge from anions to cations, so they compare only between sites with like neighbours, and to about 0.03 electron. In our tests an imbalance of under 0.2 electron followed the gradient poorly.", "At Co1, Co2 and Ru, a coarser mesh of k-points may change the gradient by up to a quarter, or by 0.04 × 10²¹ V/m² where it is small.", "At Al2 the asymmetry comes out as 0.29, with Vzz along c, and 27Al's coupling and highest NQR line as 0.103 and 0.03 MHz. Only Vzz is given as a value, and it shows only that the gradient is near zero, since in a metal so small a one may be mostly the k-mesh's noise.", "Where the asymmetry is near 1, Vzz's sign and axis say little.", "The remaining notes are on the crystal's structure and ground state.", "In its magnetic order, a distortion strains the crystal by up to 1.0%, which is averaged out in the structure that is given."]}, "run_times": {"this_property": ["r²SCAN single point with electric field gradients, 2 runs (20 atoms, spin-polarised): 79 s (420 k-points) and 1.9 min (768 k-points) on 16 vCPUs (AMD EPYC).", "r²SCAN single point (20 atoms, 392 k-points, spin-polarised): 99 s on 16 vCPUs (AMD EPYC).", "Together these used 78 vCPU-minutes."]}}